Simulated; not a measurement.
{"formula": "La3Ni2O6", "space_group": "I4/mmm", "property": "shifts of the vibrations at Γ with pressure", "method": {"name": "harmonic modes at Γ, from force constants by displacements in r²SCAN+U, in cells with 2% less and more volume, with the shape and atoms relaxed, in the same magnetic order", "program": "The DFT code, with our own scripts for the modes and their slopes", "known_error": "We haven't tested a magnet's slopes against measurement, but in 14 insulators without moments, half of 62 measured slopes, all under 10 cm⁻¹ per GPa, were met within 0.4."}, "notes": ["A Grüneisen parameter is −d ln ν/d ln V, and a slope is that times the frequency over the bulk modulus, both at zero pressure and 0 K.", "In our tests, two codes' Grüneisen parameters differed by up to 0.15 for lines above 170 cm⁻¹, and mostly by up to 0.4 for those from 90 to 150, and none under 90 was compared. For a line near 90 cm⁻¹ that pressure softens fast, they were −5.9 and −4.4.", "Polar modes are taken at their transverse frequencies.", "The magnetic order lowers the symmetry, and so splits some lines. Their means are given.", "The remaining notes are on the crystal's structure and ground state.", "In our tests on oxides, the gap in r²SCAN with a U missed measured ones by 0.5 eV on average, and was about as often too wide as too narrow.", "r²SCAN+U can choose the wrong magnetic order, or give one to a crystal that really has none."], "caution": "The crystal's structure or ground state is in some doubt; see the notes after the results.", "structure": {"cell": {"a": 4.036, "c": 19.001}, "sites": [["La", "2a", 0, 0, 0], ["La", "4e", 0, 0, 0.1834], ["Ni", "4e", 0, 0, 0.4274], ["O", "4d", 0, 0.5, 0.25], ["O", "8g", 0, 0.5, 0.083]], "relaxed_in": "r²SCAN+U (U = 2.4 eV on Ni)", "starting_structure": "a measured one from the Crystallography Open Database"}, "values": {"highest_mode_slope_cm-1_per_GPa": 3.3, "highest_mode_gruneisen_parameter": 0.93, "least_gruneisen_parameter_of_modes_from_50_cm-1": 0.93, "modes": [{"frequency_cm-1": 56, "symmetry": "Eu", "allowed_in": "infrared", "gruneisen_parameter": 4.5, "slope_cm-1_per_GPa": 1.8, "kinetic_energy_and_motion": "La 79%"}, {"frequency_cm-1": 113, "symmetry": "Eg", "allowed_in": "Raman", "gruneisen_parameter": 1.4, "slope_cm-1_per_GPa": 1.1, "kinetic_energy_and_motion": "La 88%"}, {"frequency_cm-1": 119, "symmetry": "A2u", "allowed_in": "infrared", "gruneisen_parameter": 3.1, "slope_cm-1_per_GPa": 2.7, "kinetic_energy_and_motion": "Ni 51%, La 38%"}, {"frequency_cm-1": 147, "symmetry": "A1g", "allowed_in": "Raman", "gruneisen_parameter": 1.1, "slope_cm-1_per_GPa": 1.2, "kinetic_energy_and_motion": "Ni 95%"}, {"frequency_cm-1": 152, "symmetry": "Eg", "allowed_in": "Raman", "gruneisen_parameter": 1.9, "slope_cm-1_per_GPa": 2.0, "kinetic_energy_and_motion": "Ni 61%, O 27%"}, {"frequency_cm-1": 162, "symmetry": "Eu", "allowed_in": "infrared", "gruneisen_parameter": 2.1, "slope_cm-1_per_GPa": 2.4, "kinetic_energy_and_motion": "La 45%, Ni 38%, O 17%"}, {"frequency_cm-1": 183, "symmetry": "A2u", "allowed_in": "infrared", "gruneisen_parameter": 1.26, "slope_cm-1_per_GPa": 1.7, "kinetic_energy_and_motion": "La 86%"}, {"frequency_cm-1": 216, "symmetry": "B2u", "allowed_in": "neither Raman nor infrared", "gruneisen_parameter": 2.92, "slope_cm-1_per_GPa": 4.6, "kinetic_energy_and_motion": "O 100%"}, {"frequency_cm-1": 218, "symmetry": "A1g", "allowed_in": "Raman", "gruneisen_parameter": 0.97, "slope_cm-1_per_GPa": 1.5, "kinetic_energy_and_motion": "La 96%"}, {"frequency_cm-1": 236, "symmetry": "B1g", "allowed_in": "Raman", "gruneisen_parameter": 2.04, "slope_cm-1_per_GPa": 3.5, "kinetic_energy_and_motion": "O 100%"}, {"frequency_cm-1": 274, "symmetry": "A2u", "allowed_in": "infrared", "gruneisen_parameter": 1.38, "slope_cm-1_per_GPa": 2.7, "kinetic_energy_and_motion": "O 78%, Ni 18%"}, {"frequency_cm-1": 285, "symmetry": "Eu", "allowed_in": "infrared", "gruneisen_parameter": 2.01, "slope_cm-1_per_GPa": 4.2, "kinetic_energy_and_motion": "O 84%"}, {"frequency_cm-1": 312, "symmetry": "Eu", "allowed_in": "infrared", "gruneisen_parameter": 1.93, "slope_cm-1_per_GPa": 4.3, "kinetic_energy_and_motion": "O 85%"}, {"frequency_cm-1": 324, "symmetry": "Eg", "allowed_in": "Raman", "gruneisen_parameter": 1.93, "slope_cm-1_per_GPa": 4.5, "kinetic_energy_and_motion": "O 79%, Ni 21%"}, {"frequency_cm-1": 332, "symmetry": "B1g", "allowed_in": "Raman", "gruneisen_parameter": 1.62, "slope_cm-1_per_GPa": 3.9, "kinetic_energy_and_motion": "O 100%"}, {"frequency_cm-1": 423, "symmetry": "A1g", "allowed_in": "Raman", "gruneisen_parameter": 1.16, "slope_cm-1_per_GPa": 3.5, "kinetic_energy_and_motion": "O 95%"}, {"frequency_cm-1": 445, "symmetry": "Eg", "allowed_in": "Raman", "gruneisen_parameter": 1.12, "slope_cm-1_per_GPa": 3.6, "kinetic_energy_and_motion": "O 100%"}, {"frequency_cm-1": 467, "symmetry": "Eu", "allowed_in": "infrared", "gruneisen_parameter": 1.79, "slope_cm-1_per_GPa": 6.0, "kinetic_energy_and_motion": "O 89%; stretches Ni–O"}, {"frequency_cm-1": 468, "symmetry": "Eg", "allowed_in": "Raman", "gruneisen_parameter": 1.76, "slope_cm-1_per_GPa": 6.0, "kinetic_energy_and_motion": "O 91%; stretches Ni–O"}, {"frequency_cm-1": 493, "symmetry": "A2u", "allowed_in": "infrared", "gruneisen_parameter": 0.93, "slope_cm-1_per_GPa": 3.3, "kinetic_energy_and_motion": "O 94%"}], "bulk_modulus_GPa": 138, "percent_change_of_axes_for_1_percent_of_volume": {"a": 0.28, "c": 0.45}}, "ground_state": {"method": "r²SCAN+U", "program": "dft", "energy_above_hull_meV_per_atom": 91, "magnetic_order": "antiferromagnetic"}, "notes_on_the_results": {"notes": ["A separate calculation of its harmonic spectrum, by frozen waves, found no imaginary mode at its own wavevectors.", "The remaining notes are on the crystal's structure and ground state.", "The lowest calculated mixture of competing phases rests on the fitted energy of Ni, with which that metal's compounds are usually off by 0.1 eV for each of its atoms, and seldom by over 0.3. Alloys and other metal-rich compounds of Ni are left out in r²SCAN+U, and one of them might lower the mixture."]}, "run_times": {"this_property": ["r²SCAN+U relaxation in a fixed cell, 6 runs (22 atoms, 128 k-points, spin-polarised): from 28 s (1 step) to 3.0 min (3 steps) on 16 vCPUs (AMD EPYC), summing to 5.9 min.", "r²SCAN+U finite-difference Γ-point phonons with their ground state, 3 runs (22 atoms, 75 k-points, spin-polarised): 27 to 29 min each on 16 vCPUs (AMD EPYC), summing to 83 min.", "Together these used 24 vCPU-hours."]}}